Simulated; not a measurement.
{"material": "amorphous Zn₄₃Al₃₃Sn₂₄ oxide", "family": "amorphous oxide semiconductors", "design": {"base": "Zn", "second": "Al", "second_percent": 33, "third": "Sn", "third_percent": 24, "fourth": null, "fourth_percent": 0}, "nominal_atomic_percent": {"Al": 13.72, "O": 58.42, "Sn": 9.98, "Zn": 17.88}, "method": "One cell of this glass, which learned potentials quenched from the melt and DFT then relaxed. One cell's values scatter about the glass's. Springs kept the hot anions from pairing. So fast a quench leaves more disorder than a real glass has, and the composition may really crystallise or unmix. VASP then calculated the cells in r²SCAN+rVV10 at one k-point, without spin. A cell counts as relaxed if no force is over 0.15 eV/Å. A learned potential proposes how the ions follow a strain or a field, and directions in which it slides are pinned. That can leave one cell's modulus a fifth too high. The moduli are Voigt's averages, an upper bound. Neighbours are counted within 1.32 times the cation's usual distance to its three nearest anions, and their means are over the cations. The mean bond length averages each kind of bond's median. The formation energy is from the elements' crystals and molecules, whose runs had their own cutoff and k-meshes, with no correction. The electrons' responses are plain r²SCAN's. The spectrum is of independent electrons on a finer mesh, with the empty bands raised by HSE06's shift. Tauc's line is fitted where α is 30,000 to 200,000 per cm, and no gap is given where it ends well below the cells' lowest transitions. The index is at 633 nm, from ε∞ in a finite field, with that spectrum's dispersion.", "check_against_measurements": {"summary": "Against measurements on dense films and bulk glasses of oxides and oxynitrides, this method's mean error, and its root-mean-square error in a change, were: density 1% low and 5% (45 cases); Young's modulus 18% low and 21% (29 cases); index 1% high and 3% (34 cases); dielectric constant κ 3% low and 37% (76 cases); Tauc gap 13% low and 23% (31 cases, and 1 with no value). Over amorphous materials of all sorts, they were 1% high and 2% for 50 bond lengths, and 1% high and 13% for 53 coordination numbers. No formation energy or thermal conductivity was compared.", "properties": {"density": {"bar": "met", "least_change_taken_as_resolved": "12%"}, "Young's modulus": {"bar": "missed, with an error in a change of 21% (23% among films), against a bar of 11% and 64% for predicting no change", "least_change_taken_as_resolved": "26%"}, "refractive index": {"bar": "missed, with an error in a change of 4.1% among films, against a bar of 3.5% and 19% for predicting no change", "least_change_taken_as_resolved": "7%"}, "dielectric constant κ": {"bar": "missed, with an error in a change of 37% (45% among films), against a bar of 15% and 90% for predicting no change", "least_change_taken_as_resolved": "57%"}, "mean bond length": {"bar": "missed, with an error in a change of 2.7% among films, against a bar of 2% and 22% for predicting no change", "least_change_taken_as_resolved": "4%"}, "mean coordination number": {"bar": "missed, with an error in a change of 13% (15% among films), against a bar of 10% and 69% for predicting no change", "least_change_taken_as_resolved": "17%"}}}, "atoms_in_the_cell": {"Al": 14, "O": 59, "Sn": 10, "Zn": 18}, "density_g_per_cm3": 4.836, "youngs_modulus_gpa": 91.072, "mean_coordination": 4.476, "mean_bond_length_angstrom": 1.931, "formation_energy_ev_per_atom": -2.157, "bulk_modulus_gpa": 85.561, "shear_modulus_gpa": 34.429, "failures": [], "structure_from_the_learned_potential": {"cubic_cell_side_angstrom": 10.839, "positions_angstrom": {"Al": [[1.621, 6.867, 8.448], [3.198, 4.692, 3.759], [3.225, 1.781, 6.891], [4.659, 5.269, 9.539], [5.522, 10.544, 6.236], [0.079, 4.73, 10.681], [0.13, 10.476, 2.203], [3.039, 3.385, 0.894], [0.917, 3.28, 5.285], [7.27, 1.908, 9.803], [0.451, 0.822, 7.248], [1.028, 6.477, 5.317], [10.561, 4.764, 7.702], [5.728, 5.763, 4.958]], "O": [[10.191, 6.152, 4.731], [3.92, 4.17, 2.228], [10.386, 0.15, 3.762], [3.239, 1.031, 8.556], [4.568, 9.185, 6.919], [6.447, 4.878, 9.715], [6.071, 8.716, 1.698], [0.522, 0.821, 9.039], [5.815, 0.992, 10.026], [2.202, 6.99, 6.697], [9.726, 1.215, 6.515], [9.643, 9.094, 9.134], [10.747, 6.554, 7.92], [4.566, 6.357, 0.087], [1.51, 2.026, 6.4], [0.497, 3.947, 9.087], [4.256, 4.81, 5.17], [3.684, 10.021, 0.227], [6.913, 10.466, 7.332], [3.656, 3.383, 7.532], [2.32, 8.372, 9.102], [1.94, 3.469, 3.892], [5.438, 8.675, 9.66], [5.075, 6.048, 7.914], [3.993, 9.111, 3.881], [8.674, 1.075, 9.253], [0.926, 4.727, 6.302], [2.662, 1.631, 0.803], [4.494, 1.065, 6.009], [1.817, 10.097, 2.66], [7.88, 1.976, 3.32], [7.665, 2.823, 0.364], [7.088, 4.675, 4.932], [10.232, 3.274, 4.336], [0.273, 6.564, 10.427], [10.13, 8.866, 1.834], [5.156, 6.559, 3.459], [10.205, 0.917, 1.157], [6.138, 7.343, 5.701], [2.189, 6.158, 3.882], [0.846, 9.991, 0.167], [7.809, 7.903, 3.436], [2.805, 5.678, 8.984], [1.283, 10.229, 6.712], [2.457, 7.634, 1.331], [6.343, 10.213, 4.664], [5.242, 0.564, 1.949], [6.902, 5.017, 1.993], [9.76, 4.247, 1.231], [9.176, 5.056, 9.602], [7.789, 7.449, 8.055], [9.024, 4.303, 7.048], [6.77, 2.596, 8.22], [7.932, 10.137, 0.452], [1.45, 4.173, 0.879], [3.965, 3.667, 10.209], [9.332, 9.143, 5.853], [1.009, 8.205, 4.648], [8.282, 6.976, 0.28]], "Sn": [[2.223, 0.366, 10.122], [7.874, 4.851, 0.319], [9.346, 7.107, 9.342], [3.657, 8.051, 10.549], [9.87, 10.748, 10.25], [5.855, 7.867, 7.739], [5.814, 10.244, 0.321], [8.159, 8.468, 1.579], [2.407, 8.176, 3.267], [5.856, 8.421, 3.843]], "Zn": [[6.429, 0.736, 3.362], [7.142, 3.723, 3.308], [8.024, 1.252, 7.362], [8.98, 2.26, 1.635], [0.135, 9.847, 5.18], [4.829, 2.302, 8.906], [0.673, 8.063, 0.672], [7.463, 4.438, 8.1], [5.112, 5.694, 1.765], [9.389, 1.495, 4.598], [9.021, 4.715, 5.169], [3.386, 0.195, 2.162], [9.15, 7.688, 4.778], [2.661, 8.973, 6.911], [8.487, 9.313, 7.46], [3.494, 5.341, 6.876], [2.339, 3.749, 8.909], [0.422, 3.936, 2.603]]}}, "structure_relaxed_by_dft": {"cubic_cell_side_angstrom": 10.817, "positions_angstrom": {"Al": [[1.589, 6.834, 8.486], [3.198, 4.671, 3.755], [3.204, 1.78, 6.872], [4.654, 5.261, 9.525], [5.481, 10.514, 6.218], [0.085, 4.722, 10.652], [0.141, 10.457, 2.187], [3.044, 3.37, 0.901], [0.908, 3.262, 5.261], [7.258, 1.91, 9.778], [0.433, 0.837, 7.251], [1.028, 6.454, 5.332], [10.524, 4.739, 7.677], [5.714, 5.755, 4.96]], "O": [[10.178, 6.15, 4.717], [3.929, 4.158, 2.228], [10.381, 0.167, 3.743], [3.234, 1.021, 8.533], [4.524, 9.149, 6.88], [6.44, 4.863, 9.693], [6.059, 8.678, 1.674], [0.522, 0.845, 9.037], [5.811, 0.982, 10.0], [2.185, 6.947, 6.724], [9.69, 1.228, 6.508], [9.629, 9.081, 9.112], [10.708, 6.533, 7.877], [4.6, 6.362, 0.084], [1.494, 2.018, 6.384], [0.5, 3.936, 9.061], [4.252, 4.793, 5.166], [3.678, 9.991, 0.225], [6.864, 10.414, 7.327], [3.636, 3.381, 7.512], [2.304, 8.363, 9.08], [1.947, 3.444, 3.88], [5.424, 8.666, 9.621], [5.074, 6.038, 7.9], [4.003, 9.133, 3.792], [8.652, 1.069, 9.218], [0.913, 4.705, 6.283], [2.655, 1.623, 0.814], [4.469, 1.064, 5.98], [1.808, 10.048, 2.658], [7.863, 1.982, 3.327], [7.646, 2.817, 0.371], [7.073, 4.673, 4.919], [10.209, 3.282, 4.3], [0.323, 6.559, 10.352], [10.113, 8.841, 1.843], [5.124, 6.555, 3.464], [10.192, 0.926, 1.154], [6.132, 7.338, 5.687], [2.185, 6.134, 3.889], [0.839, 9.973, 0.177], [7.798, 7.892, 3.428], [2.81, 5.673, 9.012], [1.252, 10.213, 6.728], [2.461, 7.596, 1.332], [6.326, 10.191, 4.662], [5.248, 0.556, 1.938], [6.902, 5.033, 1.991], [9.746, 4.252, 1.23], [9.182, 5.046, 9.588], [7.777, 7.434, 8.029], [8.989, 4.282, 7.023], [6.745, 2.588, 8.191], [7.929, 10.116, 0.449], [1.458, 4.171, 0.876], [3.968, 3.654, 10.194], [9.285, 9.174, 5.816], [1.045, 8.194, 4.693], [8.295, 6.961, 0.277]], "Sn": [[2.224, 0.366, 10.112], [7.866, 4.842, 0.313], [9.325, 7.096, 9.304], [3.644, 8.027, 10.521], [9.849, 10.736, 10.232], [5.845, 7.87, 7.715], [5.807, 10.214, 0.31], [8.146, 8.447, 1.574], [2.407, 8.144, 3.272], [5.852, 8.406, 3.829]], "Zn": [[6.425, 0.735, 3.357], [7.095, 3.714, 3.293], [7.973, 1.241, 7.327], [8.973, 2.264, 1.643], [0.142, 9.839, 5.164], [4.815, 2.288, 8.892], [0.675, 8.039, 0.676], [7.417, 4.443, 8.055], [5.105, 5.699, 1.763], [9.364, 1.491, 4.589], [8.998, 4.713, 5.144], [3.403, 0.141, 2.189], [9.14, 7.685, 4.779], [2.613, 8.936, 6.926], [8.484, 9.311, 7.45], [3.476, 5.336, 6.87], [2.341, 3.73, 8.91], [0.428, 3.931, 2.594]]}}, "run_times": ["melt and quench on the learned potential PET-MAD-S 1.6 (with VASP's single points, to correct its pressure), 6 runs (101 atoms): 2,052 to 4,662 s each on 16 vCPUs (AMD EPYC, Intel Xeon).", "r²SCAN+rVV10 relaxation in VASP, 6 runs (101 atoms): 604 to 1,335 s each on 16 vCPUs (AMD EPYC, Intel Xeon).", "r²SCAN response to a field in VASP, 4 runs (101 atoms): 1,795 to 3,575 s each on 16 vCPUs (AMD EPYC).", "r²SCAN+rVV10 force constants in VASP, 4 runs (101 atoms): 1,568 to 2,529 s each on 16 vCPUs (AMD EPYC, Intel Xeon).", "r²SCAN+rVV10 elastic constants in VASP, with no result: 2,791 s on 16 vCPUs (AMD EPYC).", "HSE06 levels in VASP, 4 runs (101 atoms): 233 to 358 s each on 16 vCPUs (AMD EPYC, Intel Xeon).", "r²SCAN optical spectrum in VASP, 4 runs (101 atoms): 992 to 1,572 s each on 16 vCPUs (AMD EPYC, Intel Xeon).", "r²SCAN+rVV10 elastic constants in VASP, 5 runs (101 atoms): 2,505 to 3,167 s each on 16 vCPUs (AMD EPYC).", "r²SCAN response to a field in VASP (again, by damped steps, as the Born charges had missed their sum rule) (101 atoms): 4,032 s on 16 vCPUs (Intel Xeon)."]}